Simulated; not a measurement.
{"formula": "Pd2AgAu5", "space_group": "Pbam", "property": "electric field gradients and quadrupole couplings", "method": {"name": "r²SCAN", "program": "our DFT code", "known_error": "These runs use's own PAW data, which differ from the ground state's."}, "notes": ["The gradients are for atoms at rest. Vzz is the tensor's principal value of largest size. A coupling is the size of eQVzz/h, for the isotope's tabulated quadrupole moment Q (Stone, IAEA, INDC(NDS)-0833, 2021). A site's number counts its element's sites in the structure's order.", "Spin–orbit coupling is left out, which can move the gradients at and beside Au. In our tests it moved some heavy elements' by next to nothing, and Bi's in Bi₂Se₃ by over half."], "caution": "Some of these results are doubtful; see the notes after them.", "structure": {"cell": {"a": 5.752, "b": 11.528, "c": 4.05}, "sites": [["Pd", "4g", 0.2489, 0.3748, 0], ["Ag", "2b", 0, 0, 0.5], ["Au", "2d", 0, 0.5, 0.5], ["Au", "4g", 0.2498, 0.1243, 0], ["Au", "4h", -0.0003, 0.751, 0.5]], "relaxed_in": "r²SCAN", "starting_structure": "a calculated one from the Alexandria database"}, "values": {"sites": {"Pd": {"Vzz_1e21_V_per_m2": -0.67, "asymmetry": 0.42, "isotope": "105Pd", "quadrupole_coupling_size_MHz": 10.6, "highest_NQR_line_MHz": 3.09}, "Ag": {"Vzz_1e21_V_per_m2": 0.86, "asymmetry": 0.41}, "Au1": {"Vzz_1e21_V_per_m2": 5.06, "asymmetry": 0.91, "Vzz_axis": "at 49° to its shortest bond (to Au)", "isotope": "197Au", "quadrupole_coupling_size_MHz": 67.0, "highest_NQR_line_MHz": 37.9}, "Au2": {"Vzz_1e21_V_per_m2": 4.14, "asymmetry": 0.96, "Vzz_axis": "along c", "isotope": "197Au", "quadrupole_coupling_size_MHz": 54.8, "highest_NQR_line_MHz": 31.3}, "Au3": {"Vzz_1e21_V_per_m2": 3.44, "asymmetry": 0.37, "Vzz_axis": "at 32° to its shortest bond (to Ag)", "isotope": "197Au", "quadrupole_coupling_size_MHz": 45.5, "highest_NQR_line_MHz": 23.3}}}, "ground_state": {"method": "r²SCAN", "program": "our DFT code", "energy_above_hull_meV_per_atom": 3, "magnetic_order": "none"}, "notes_on_the_results": {"notes": ["At Au1, a coarser mesh of k-points changes the gradient by 6%.", "By Löwdin's projections in our DFT code, Au1's d orbitals hold 9.77 electrons, and dxy + dx²−y² − (dxz + dyz)/2 − dz² is 0.00, with z along the axis of Vzz; Au2's d orbitals hold 9.76 electrons, and dxy + dx²−y² − (dxz + dyz)/2 − dz² is +0.01, with z along the axis of Vzz; Au3's d orbitals hold 9.76 electrons, and dxy + dx²−y² − (dxz + dyz)/2 − dz² is 0.00, with z along the axis of Vzz. These counts move charge from anions to cations, so they compare only between sites with like neighbours, and to about 0.03 electron. A positive imbalance makes Vzz more positive, but uneven p orbitals, which aren't counted, often outweigh it.", "The gradient at Pd is what is left of large parts that cancel. In our repeats of gradients over 0.3 × 10²¹ V/m² that passed our other checks, our DFT code's and VASP's sizes differed by over a quarter at 3 of 36 sites of Pd.", "The gradient at Au1, Au2 and Au3 is less sure than the known error says. Those of linear gold(I) were 11 to 38% too small, and those of square-planar gold(III) up to 1.9 mm/s off, most of all where the measured one is near zero.", "At Pd and Ag, a coarser mesh of k-points may change the gradient by up to a quarter, or by 0.04 × 10²¹ V/m² where it is small.", "Where the asymmetry is near 1, Vzz's sign and axis say little."]}, "run_times": {"this_property": ["Our DFT code, r²SCAN single point with electric field gradients (16 atoms, 704 k-points): 2.1 min on 4 vCPUs (Intel Xeon).", "Our DFT code, r²SCAN single point with electric field gradients on a coarser k-mesh as a check (16 atoms, 324 k-points): 54 s on 4 vCPUs (Intel Xeon).", "Our DFT code, r²SCAN single point (16 atoms, 324 k-points): 16 s on 16 vCPUs (AMD EPYC).", "Together these used 16 vCPU-minutes."]}}